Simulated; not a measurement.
{"material": "amorphous Ge₃₂Se₆₃S₅", "family": "selector and phase-change alloys", "design": {"base": "Se", "second": "S", "second_percent": 5, "third": "Ge", "third_percent": 32, "fourth": null, "fourth_percent": 0}, "nominal_atomic_percent": {"Ge": 32.0, "S": 5.0, "Se": 63.0}, "method": "One cell of this glass, which learned potentials quenched from the melt and DFT then relaxed. One cell's values scatter about the glass's. The melts were cooled under a load, which was chosen to bring six trial glasses near their measured densities. So fast a quench leaves more disorder than a real glass has, and the composition may really crystallise or unmix. VASP then calculated the cells in r²SCAN+rVV10 at one k-point, without spin. A cell counts as relaxed if no force is over 0.15 eV/Å. A learned potential proposes how the ions follow a strain or a field, and directions in which it slides are pinned. That can leave one cell's modulus a fifth too high. The moduli are Voigt's averages, an upper bound. Neighbours are counted within 0.4 Å of the sum of their covalent radii but not across four-membered rings, and their means are over the atoms. The mean bond length averages each kind of bond's median. The formation energy is from the elements' crystals and molecules, whose runs had their own cutoff and k-meshes, with no correction. The electrons' responses are plain r²SCAN's. The spectrum is of independent electrons on a finer mesh, with the empty bands raised by HSE06's shift. Tauc's line is fitted where α is 100,000 to 400,000 per cm. The index is at 1550 nm, from that spectrum alone. The index leaves out the defects' absorption, below the Tauc gap or under 0.25 eV in r²SCAN. A nearly gapless cell's index can be a fifth from the others'.", "check_against_measurements": {"summary": "Against measurements on chalcogenide films and glasses, this method's mean error, and its root-mean-square error in a change, were: density 3% low and 4% (32 cases, and 1 with no value); Young's modulus 14% low and 20% (32 cases); index 7% high and 11% (18 cases); dielectric constant κ 4% high and 24% (8 cases, and 2 with no value); Tauc gap 22% low and 29% (27 cases). Over amorphous materials of all sorts, they were 1% high and 2% for 50 bond lengths, and 1% high and 13% for 53 coordination numbers. Between like materials the Tauc gap did no better than predicting no change. There were too few cases to judge dielectric constant κ. No formation energy or thermal conductivity was compared.", "properties": {"density": {"bar": "met", "least_change_taken_as_resolved": "10%"}, "Young's modulus": {"bar": "missed, with an error in a change of 20%, against a bar of 13% and 44% for predicting no change", "least_change_taken_as_resolved": "22%"}, "refractive index": {"bar": "missed, with an error in a change of 11%, against a bar of 3.5% and 22% for predicting no change", "least_change_taken_as_resolved": "13%"}, "mean bond length": {"bar": "missed, with an error in a change of 2.7% among films, against a bar of 2% and 22% for predicting no change", "least_change_taken_as_resolved": "4%"}, "mean coordination number": {"bar": "missed, with an error in a change of 13% (15% among films), against a bar of 10% and 69% for predicting no change", "least_change_taken_as_resolved": "17%"}}, "failed": {"Tauc gap, between like materials": "an error in a change of 29%, against a bar of 9% and 24% for predicting no change"}}, "atoms_in_the_cell": {"Ge": 32, "S": 5, "Se": 63}, "density_g_per_cm3": 4.083, "youngs_modulus_gpa": 18.147, "mean_coordination": 2.64, "mean_bond_length_angstrom": 2.368, "formation_energy_ev_per_atom": -0.207, "bulk_modulus_gpa": 14.202, "shear_modulus_gpa": 7.05, "failures": [], "structure_from_the_learned_potential": {"cubic_cell_side_angstrom": 14.455, "positions_angstrom": {"Ge": [[4.17, 0.883, 11.674], [2.119, 13.607, 3.99], [8.431, 10.487, 3.584], [12.103, 3.633, 2.55], [4.917, 12.173, 3.436], [4.793, 4.929, 5.212], [1.267, 2.957, 12.523], [9.785, 8.311, 0.995], [7.032, 1.322, 14.14], [8.857, 13.956, 7.169], [1.874, 9.208, 8.534], [11.287, 11.939, 5.461], [1.345, 6.163, 13.853], [9.102, 3.849, 3.31], [10.641, 12.341, 9.04], [5.602, 14.379, 8.599], [3.249, 12.742, 9.252], [6.233, 7.003, 6.927], [13.637, 3.867, 5.912], [1.501, 8.573, 1.262], [11.815, 2.092, 8.713], [0.402, 6.8, 7.544], [12.627, 1.356, 0.303], [8.201, 5.112, 14.425], [13.535, 14.405, 3.852], [13.375, 0.338, 11.541], [12.973, 10.22, 0.443], [8.19, 6.049, 9.535], [5.326, 8.363, 9.874], [7.438, 13.07, 1.117], [12.281, 11.406, 12.204], [7.984, 8.154, 12.417]], "S": [[14.249, 8.424, 8.955], [12.752, 3.705, 0.442], [0.812, 14.058, 2.278], [8.63, 11.972, 8.114], [5.453, 8.933, 7.73]], "Se": [[11.403, 1.045, 12.521], [10.88, 5.387, 3.601], [6.603, 11.284, 4.891], [8.048, 8.319, 2.618], [1.59, 11.526, 8.091], [10.398, 1.966, 2.568], [14.3, 6.864, 1.092], [9.636, 7.031, 11.115], [8.047, 3.511, 5.416], [0.49, 0.84, 13.35], [7.861, 13.697, 13.315], [13.041, 9.231, 12.735], [1.287, 3.427, 6.935], [5.492, 11.72, 1.175], [4.635, 1.397, 13.942], [9.978, 9.96, 5.313], [5.49, 12.037, 8.906], [3.054, 13.21, 11.599], [10.333, 6.161, 0.082], [0.416, 6.192, 11.666], [4.339, 0.0, 3.768], [13.94, 1.379, 9.442], [1.133, 4.9, 8.771], [8.664, 3.703, 9.41], [5.933, 2.953, 4.552], [7.23, 4.544, 2.029], [3.073, 8.73, 10.533], [11.871, 2.31, 6.368], [6.65, 9.746, 11.272], [2.834, 11.28, 4.128], [3.531, 6.115, 2.294], [7.213, 0.832, 2.006], [2.838, 7.982, 13.828], [10.199, 11.278, 11.068], [8.536, 7.023, 7.424], [9.115, 9.79, 13.715], [10.021, 13.968, 5.167], [4.981, 5.085, 7.562], [11.733, 9.074, 2.122], [12.98, 11.903, 3.903], [6.897, 0.68, 6.796], [14.159, 3.331, 3.674], [5.87, 6.963, 4.62], [12.423, 11.964, 7.59], [5.931, 6.095, 10.324], [13.791, 12.566, 10.827], [10.089, 0.365, 9.178], [13.003, 6.142, 6.234], [6.61, 6.737, 13.744], [9.369, 12.045, 2.063], [0.662, 10.763, 1.282], [6.231, 1.144, 10.523], [3.356, 0.326, 8.014], [8.369, 3.067, 13.138], [2.711, 4.83, 4.084], [2.317, 4.062, 14.326], [12.045, 12.35, 14.349], [2.221, 7.958, 6.552], [2.722, 2.545, 10.708], [0.795, 14.404, 5.726], [10.97, 3.923, 9.972], [13.759, 4.15, 11.886], [3.046, 8.31, 3.035]]}}, "structure_relaxed_by_dft": {"cubic_cell_side_angstrom": 14.477, "positions_angstrom": {"Ge": [[4.163, 0.924, 11.645], [2.064, 13.64, 3.988], [8.417, 10.577, 3.56], [12.135, 3.609, 2.57], [4.886, 12.234, 3.42], [4.796, 4.947, 5.214], [1.262, 2.959, 12.46], [9.797, 8.355, 1.009], [7.036, 1.363, 14.121], [8.87, 13.981, 7.198], [1.946, 9.224, 8.555], [11.252, 11.972, 5.485], [1.119, 6.155, 13.949], [9.102, 3.81, 3.281], [10.648, 12.356, 9.088], [5.61, 14.418, 8.587], [3.235, 12.786, 9.209], [6.323, 6.977, 6.905], [13.653, 3.861, 5.929], [1.503, 8.546, 1.362], [11.828, 2.071, 8.749], [0.454, 6.804, 7.562], [12.744, 1.361, 0.308], [8.235, 5.139, 14.45], [13.474, 14.431, 3.914], [13.424, 0.277, 11.549], [12.992, 10.25, 0.526], [8.253, 6.004, 9.552], [5.469, 8.408, 9.814], [7.433, 13.14, 1.104], [12.302, 11.421, 12.274], [8.076, 8.146, 12.412]], "S": [[14.357, 8.421, 9.013], [12.807, 3.724, 0.45], [0.721, 14.098, 2.296], [8.638, 11.985, 8.143], [5.588, 8.954, 7.664]], "Se": [[11.455, 0.911, 12.574], [10.886, 5.349, 3.624], [6.583, 11.36, 4.866], [8.007, 8.428, 2.574], [1.611, 11.527, 8.057], [10.424, 1.934, 2.574], [14.359, 6.789, 1.392], [9.714, 6.913, 11.173], [8.05, 3.452, 5.384], [0.527, 0.832, 13.344], [7.887, 13.749, 13.321], [13.012, 9.235, 12.846], [1.25, 3.378, 6.993], [5.486, 11.784, 1.161], [4.633, 1.363, 13.933], [9.914, 10.015, 5.321], [5.491, 12.082, 8.974], [2.959, 13.315, 11.532], [10.367, 6.186, 0.138], [0.018, 6.196, 11.847], [4.273, 0.033, 3.751], [13.954, 1.312, 9.442], [1.011, 4.861, 8.807], [8.695, 3.649, 9.386], [5.911, 2.948, 4.555], [7.222, 4.511, 1.995], [3.265, 8.922, 10.52], [11.84, 2.343, 6.407], [6.83, 9.757, 11.2], [2.822, 11.305, 4.097], [3.672, 6.112, 2.254], [7.176, 0.885, 1.974], [2.513, 8.046, 13.74], [10.211, 11.321, 11.136], [8.628, 6.992, 7.448], [9.174, 9.808, 13.709], [10.03, 14.025, 5.189], [5.024, 5.099, 7.576], [11.688, 9.149, 2.179], [12.988, 11.9, 3.978], [6.909, 0.668, 6.779], [14.184, 3.268, 3.704], [5.976, 6.912, 4.596], [12.402, 11.971, 7.601], [5.993, 6.126, 10.329], [13.845, 12.51, 10.867], [10.078, 0.362, 9.222], [13.127, 6.175, 6.149], [6.671, 6.805, 13.791], [9.371, 12.126, 2.038], [0.626, 10.723, 1.483], [6.222, 1.215, 10.492], [3.377, 0.309, 7.907], [8.371, 3.115, 13.12], [2.72, 4.908, 4.045], [2.269, 4.101, 14.26], [12.157, 12.415, 14.406], [2.32, 7.932, 6.6], [2.782, 2.627, 10.681], [0.765, 14.439, 5.755], [10.965, 3.854, 10.085], [13.692, 4.001, 11.845], [3.278, 8.337, 2.938]]}}, "run_times": ["melt and quench on a learned NEP in LAMMPS, and an anneal on PET-MAD-S 1.6, 6 runs (100 atoms): 1,038 to 1,108 s each on 4 vCPUs (AMD EPYC).", "r²SCAN+rVV10 relaxation in VASP, 6 runs (100 atoms): 473 to 1,585 s each on 16 vCPUs (AMD EPYC).", "r²SCAN response to a field in VASP, 4 runs (100 atoms): 1,676 to 2,338 s each on 16 vCPUs (AMD EPYC).", "r²SCAN+rVV10 force constants in VASP, 4 runs (100 atoms): 725 to 832 s each on 16 vCPUs (AMD EPYC).", "r²SCAN+rVV10 elastic constants in VASP, 6 runs (100 atoms): 1,260 to 1,879 s each on 16 vCPUs (AMD EPYC).", "HSE06 levels in VASP, 4 runs (100 atoms): 149 to 215 s each on 16 vCPUs (AMD EPYC, Intel Xeon).", "r²SCAN optical spectrum in VASP, 4 runs (100 atoms): 502 to 807 s each on 16 vCPUs (AMD EPYC, Intel Xeon)."]}